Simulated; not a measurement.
{"material": "Pm-3m Sr₃SnO(100) on P6/mmm SrAg₅(11-21)", "family": "joints between two conductors", "design": {"substrate": "SrAg5", "film": "Sr3SnO", "fit": 1}, "method": "One abrupt interface between two stoichiometric slabs in vacuum, at 0 K, with the film strained to the substrate. Indices are on the axes of each space group's standard setting. Each crystal was relaxed beforehand in r²SCAN+rVV10 in VASP. The learned potential PET-MAD ranked its faces and endings, and with D3 chose the arrangement, and but for magnetic metals and some other magnets set the film's thinning and inner displacements and each slab's far face, which DFT holds as they are. r²SCAN+rVV10 in our DFT code (PAW, 480 eV, dipole correction) relaxed up to 6 Å on each side of the interface, and the same atoms of each slab alone, for up to three pairs of endings. The values are those of the pair with the highest work of separation less the cost of its two cuts, which is the potential's less what the bare slabs gain in DFT.", "check_against_measurements": {"summary": "The works were compared with published values for 30 pairs. The 6 pairs of solid elements, whose values rest on estimated surface energies, were 0.27 J/m² off (root mean square), but the 24 of a metal on a carbide, nitride or boride, mostly measured as liquid drops and then raised by 28% (the median by which the solid metals' calculated surface energies exceed their liquids' measured surface tensions), were 1.3 J/m² too high on average, and their differences hardly beat predicting none (1.15 against 1.26 J/m²). The work functions of 41 faces, nearly all of elements, were 0.31 eV off, and 0.11 eV too low on average. Works between other compounds, and the distance, are unchecked. About a fifth of the library was added after this comparison: most of its magnets, ordered alloys and semimetals, every crystal of over 24 atoms, and those with Pr, Nd or a noble gas.", "properties": {"work of separation": {"bar": "missed, with an error in a change of 1.18 J/m², against a bar of 0.45 and 1.44 for predicting no change", "least_change_taken_as_resolved": "1.45 J/m²"}, "contact potential": {"bar": "missed, with an error in a change of 0.41 eV, against a bar of 0.30 and 0.82 for predicting no change", "least_change_taken_as_resolved": "0.45 eV"}}}, "warnings": ["Nothing tests how far the two crystals would react in time, or whether this interface could be grown. Other faces, endings or oxygen contents can give very different values."], "caution": "Some of these results are doubtful; see the notes after them.", "substrate": {"formula": "SrAg5", "space_group": "P6/mmm", "lattice_lengths_A": [5.697, 5.697, 4.548], "face": "(11-21)", "cells_in_the_ending": 1, "outer_planes_before_relaxing": "SrAg₄, Ag at 1.2 Å, SrAg₄ at 2.4 Å", "on_the_relaxed_bare_face": "each element's outermost atom lies at a depth of 0.0 Å for Ag and 0.1 Å for Sr", "bare_work_function_eV": 3.6}, "film": {"formula": "Sr3SnO", "space_group": "Pm-3m", "lattice_lengths_A": [5.131, 5.131, 5.131], "face": "(100)", "cells_in_the_ending": 1, "outer_planes_before_relaxing": "SrSn, Sr₂O at 2.6 Å", "on_the_relaxed_bare_face": "each element's outermost atom lies at a depth of 0.0 Å for Sr, 0.4 Å for Sn and 2.7 Å for O", "note": "The lattice lengths are the unstrained crystal's, and the bare levels the strained film's.", "bare_work_function_eV": 3.39}, "fit": "2 cells of Sr₃SnO(100) on 1 of SrAg₅(11-21), with [01-1] along [1-213], in 53.0 Å² and 60 atoms; the film is strained by +4.6% and −3.9% in the plane and +0.1% along its normal", "values": {"work_of_separation_J_per_m2": 1.54, "shortest_distance_across_A": 2.81, "contact_potential_eV": -0.2}, "standard_errors": {"contact_potential_eV": 0.22, "shortest_distance_across_A": 0.13}, "definitions": {"work_of_separation_J_per_m2": "The energy to part the interface into two relaxed slabs, with the film still strained.", "shortest_distance_across_A": "The shortest distance between an atom of the substrate and one of the film.", "contact_potential_eV": "The film's work function less the substrate's, on the bare faces that join.", "standard_errors": "Rough allowances for tied endings, a field in a slab, charge in r²SCAN's bands or a semimetal's gap on the k-mesh. They aren't statistical, and leave out the method's own error."}, "search": ["the learned potential PET-MAD, with D3's dispersion, relaxed 32 placings of 4 pairs of endings, and has a work of separation of 1.62 J/m² for this one", "SrAg₅ ends, before relaxing and in one cell of its face, in SrAg₄, Ag at 1.2 Å, SrAg₄ at 2.4 Å", "Sr₃SnO ends, before relaxing and in one cell of its face, in SrSn, Sr₂O at 2.6 Å"], "other_endings": ["in the same DFT with Sr₃SnO ending in Sr₂O, SrSn at 2.6 Å, which ranks 0.01 J/m² behind: contact potential −0.65 eV and work of separation 1.53 J/m², with a bare work function of 2.94 eV for Sr₃SnO and O–Sr nearest across (its joined cell's furthest atom, of Sr, moved 0.34 Å)", "in the same DFT with SrAg₅ ending in Ag, SrAg₄ at 1.2 Å, Ag at 2.4 Å, which ranks 0.17 J/m² behind: contact potential −0.30 eV and work of separation 1.37 J/m², with a bare work function of 3.69 eV for SrAg₅ and Sn–Ag nearest across (its joined cell's furthest atom, of Ag, moved 0.52 Å)", "another pair of endings ties with the first, in this ranking or in the potential's alone, so its values could have come first"], "bonding": "shortest distance across 2.81 Å (Sn–Ag, the film's atom first); contacts within 1.17 times their covalent radii and 0.7 Å of both atoms' shortest: Sn–Ag 7.6 per nm² at 2.81–3.04 Å, Sr–Ag 13.2 per nm² at 3.28–3.58 Å, Sr–Sr 3.8 per nm² at 3.64–3.89 Å", "structure": {"cell_A": [[7.29, 0.0, 0.0], [-0.612, 7.264, 0.0], [0.0, 0.0, 40.32]], "symbols": "Ag Sr Ag Ag Ag Ag Ag Sr Ag Ag Ag Ag Ag Sr Ag Ag Ag Ag Ag Sr Ag Ag Ag Ag Ag Sr Ag Ag Ag Ag Sr Sr O Sr Sn Sr Sr O Sr Sn Sr Sr O Sr Sn Sr Sr O Sr Sn Sr Sr O Sr Sn Sr Sr O Sr Sn", "substrate_atoms": 30, "positions_from_the_learned_potential_A": [[0.46, 6.28, 7.27], [2.82, 4.1, 8.2], [0.65, 1.59, 8.17], [5.15, 6.48, 8.17], [3.2, 0.41, 8.18], [6.54, 4.04, 8.18], [5.38, 1.75, 9.33], [0.04, 6.67, 10.56], [5.07, 4.25, 10.58], [2.87, 1.85, 10.57], [0.32, 3.02, 10.57], [3.69, 6.69, 10.57], [2.53, 4.37, 11.76], [5.06, 2.05, 12.96], [2.23, 6.89, 12.96], [-0.0, 4.47, 12.96], [4.76, 5.68, 12.96], [1.42, 2.05, 12.96], [-0.34, 7.01, 14.14], [2.24, 4.64, 15.23], [0.02, 2.27, 15.44], [4.42, 7.05, 15.45], [2.55, 1.04, 15.33], [5.84, 4.63, 15.33], [4.73, 2.35, 16.55], [-0.37, 7.05, 17.53], [4.3, 4.9, 17.7], [2.15, 2.57, 17.7], [6.93, 3.74, 17.86], [3.53, 0.05, 17.85], [0.14, 3.22, 33.05], [3.77, 3.22, 32.79], [5.75, 1.4, 32.73], [5.75, 1.41, 30.3], [5.45, 5.04, 30.37], [0.13, 3.23, 27.72], [3.78, 3.23, 27.72], [5.75, 1.41, 27.72], [5.75, 1.41, 25.15], [5.45, 5.04, 25.15], [0.16, 3.2, 22.55], [3.79, 3.24, 22.69], [5.72, 1.44, 22.57], [5.52, 1.62, 19.96], [5.55, 5.09, 20.19], [3.48, 6.85, 33.05], [-0.18, 6.85, 32.79], [1.8, 5.03, 32.73], [1.8, 5.04, 30.3], [2.11, 1.41, 30.37], [3.47, 6.86, 27.72], [-0.17, 6.86, 27.72], [1.8, 5.04, 27.72], [1.8, 5.04, 25.15], [2.11, 1.41, 25.15], [3.46, 6.86, 22.56], [-0.19, 6.85, 22.57], [1.85, 5.0, 22.58], [1.92, 4.93, 19.94], [2.06, 1.3, 20.19]], "relaxed_positions_A": [[0.46, 6.28, 7.27], [2.82, 4.1, 8.2], [0.65, 1.59, 8.17], [5.15, 6.48, 8.17], [3.2, 0.41, 8.18], [6.54, 4.04, 8.18], [5.38, 1.75, 9.33], [0.04, 6.67, 10.56], [5.07, 4.25, 10.58], [2.87, 1.85, 10.57], [0.32, 3.02, 10.57], [3.69, 6.69, 10.57], [2.53, 4.37, 11.76], [5.06, 2.05, 12.96], [2.23, 6.89, 12.96], [0.0, 4.47, 12.96], [4.76, 5.68, 12.96], [1.42, 2.05, 12.96], [-0.33, 7.0, 14.17], [2.24, 4.64, 15.23], [0.03, 2.24, 15.47], [4.44, 7.05, 15.47], [2.57, 1.03, 15.33], [5.86, 4.61, 15.33], [4.74, 2.34, 16.55], [-0.33, 7.01, 17.59], [4.32, 4.92, 17.71], [2.13, 2.55, 17.71], [6.91, 3.72, 17.86], [3.55, 0.06, 17.86], [0.15, 3.21, 33.04], [3.78, 3.21, 32.79], [5.76, 1.39, 32.72], [5.76, 1.4, 30.3], [5.46, 5.03, 30.37], [0.14, 3.22, 27.71], [3.79, 3.22, 27.71], [5.76, 1.4, 27.71], [5.76, 1.4, 25.15], [5.45, 5.04, 25.15], [0.16, 3.2, 22.56], [3.79, 3.22, 22.69], [5.73, 1.43, 22.58], [5.54, 1.61, 19.97], [5.55, 5.06, 20.22], [3.49, 6.84, 33.04], [-0.17, 6.84, 32.79], [1.81, 5.02, 32.72], [1.81, 5.03, 30.3], [2.12, 1.4, 30.37], [3.48, 6.85, 27.71], [-0.17, 6.85, 27.71], [1.81, 5.04, 27.71], [1.81, 5.04, 25.15], [2.12, 1.4, 25.15], [3.49, 6.85, 22.56], [-0.18, 6.85, 22.58], [1.85, 5.0, 22.59], [1.93, 4.92, 19.96], [2.09, 1.3, 20.23]], "largest_force_eV_per_A": 0.027}, "notes_on_the_results": {"warnings": ["Sr₃SnO has few states at its Fermi level, which its faces, strain or doping can therefore move, and it's calculated without spin–orbit coupling."]}, "run_times": ["structure search with the learned potential PET-MAD and D3 (60 atoms): 154 s on 16 vCPUs (AMD EPYC).", "r²SCAN+rVV10 relaxation of a slab in our DFT code, 4 runs (30 to 60 atoms): 40 to 246 s each on 16 vCPUs (AMD EPYC, Intel Xeon).", "r²SCAN+rVV10 single point of a slab in our DFT code, 4 runs (30 to 60 atoms): 118 to 488 s each on 16 vCPUs (AMD EPYC, Intel Xeon).", "r²SCAN+rVV10 relaxation of a slab in our DFT code, 3 runs (30 to 60 atoms): 71 to 201 s each on 16 vCPUs (AMD EPYC, Intel Xeon).", "r²SCAN+rVV10 single point of a slab in our DFT code, 3 runs (30 to 60 atoms): 201 to 1,474 s each on 16 vCPUs (AMD EPYC, Intel Xeon)."]}